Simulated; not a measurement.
{"formula": "Dy4PdGa12", "space_group": "Im-3m", "property": "optical response and colour of a metal", "method": {"name": "r²SCAN", "program": "our DFT code", "known_error": "In our tests on 21 metals, its reflectance near 633 nm missed the measured one by 4 percentage points in the median, but by 19 to 28 in copper, TiN and AuAl₂, and in an earlier test by 38 in VN."}, "notes": ["The spectrum is that of independent particles, without local fields or spin–orbit coupling. The free electrons' damping isn't calculated, but taken as 0.1 eV. The transitions between bands are smeared by 0.1 eV, and their lifetimes, which would smooth peaks and dips, are left out.", "A reflectance is a flat surface's at normal incidence, and the colour is that of its mirror reflection in daylight. They and ε are means over polarisations. The film is free-standing and has that mean ε, and the sunlight is AM1.5G. The sphere is far smaller than the wavelength, and a value for a range is a mean over photon energy.", "The 4f electrons of Dy are held in the core, so every transition from or to them is missing.", "The lowest plasmon is taken as the first energy at which ε₁ rises through zero with an ε₂ under 2, or under 5 if that zero is sharp. The strongest peak of energy loss can lie far higher. Over 8 eV ε₁ often grazes zero, so the plasmon can be many eV wide, and another zero could have counted. Its energy hasn't been tested against measurement.", "The remaining notes are on the crystal's structure and ground state.", "Dy is calculated as trivalent, with its 4f electrons held in the core, so their moment and levels are left out. Its PAW file is pslibrary's, regenerated with an added f projector that was set by agreement with VASP."], "structure": {"cell": {"a": 8.553}, "sites": [["Dy", "8c", 0.25, 0.25, 0.25], ["Pd", "2a", 0, 0, 0], ["Ga", "12d", 0.25, 0, 0.5], ["Ga", "12e", 0.2974, 0, 0]], "relaxed_in": "r²SCAN", "starting_structure": "a calculated one from the Materials Project"}, "values": {"unscreened_plasma_energy_of_free_electrons_eV": 3.65, "lowest_plasmon_eV": 14.42, "interband_onset_eV": null, "reflectance_percent": {"450 nm": 65, "550 nm": 61, "633 nm": 62, "650 nm": 62}, "permittivity_at_633_nm": {"ε1": -4.3, "ε2": 28}, "interband_ε2": {"0.5 eV": 113, "0.75 eV": 72, "1 eV": 55, "1.25 eV": 47, "1.5 eV": 36, "2 eV": 28, "3 eV": 17, "5 eV": 7.7}, "plasmonic_quality_−ε1/ε2_at_633_nm": 0.15, "colour_CIELAB": {"L*": 83, "a*": 0, "b*": -2, "C*": 2}, "sunlight_absorbed_by_an_opaque_piece_percent": 33, "daylight_through_a_10_nm_film_percent": 15, "absorption_of_a_small_sphere_in_water_um2_per_um3": {"400 to 700 nm": 11, "700 to 1350 nm": 3.6}, "mean_interband_ε2_from_800_to_2500_nm": 60}, "ground_state": {"method": "r²SCAN", "program": "our DFT code", "energy_above_hull_meV_per_atom": 0, "magnetic_order_without_4f_moments": "none"}, "notes_on_the_results": {"notes": ["With the transitions between bands, the lowest plasmon lies at 14.42 eV, where the mean ε₁ rises through zero and ε₂, with the free electrons' part, is 0.24.", "The mean ε₂ of the transitions between bands is already over 1 at 0.3 eV, the lowest energy that is looked at, so no onset is given. A clear window, in which it stays under 1 just above the plasmon, is looked for only where the plasmon lies under 5 eV.", "The absorption of a small sphere of it in water has no strong, clear peak between 0.5 and 5 eV, but rises to 68 μm² per μm³ by 5 eV. The sphere's plasmon needs ε₁ near −3.5 and a small ε₂."]}, "run_times": {"this_property": ["Our DFT code, r²SCAN single point with independent-particle optics (17 atoms, 6×6×6 k-mesh, 116 empty bands, k·p interpolation between the k-points): 25 min on 4 vCPUs (Intel Xeon)."]}}